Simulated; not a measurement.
{"formula": "Ga4GeSb2Te", "space_group": "I-42m", "property": "point defect", "of": {"defect": "Sb on Ge's site"}, "method": {"name": "DD-RSH-CAM supercell at one k-point, with the atoms held where r²SCAN+rVV10 left them after a search in PBEsol, and corrected for its size", "program": "VASP 6.6.1, with our DFT code for the band gap and the permittivities, and pydefect 0.10.1 for the correction", "known_error": "This sort of defect wasn't checked systematically, but donors' levels deeper than 0.1 eV were 0.4 eV from measured ones on average, and anion vacancies' 0.2 eV."}, "notes": ["Charges from +1 to −1 were calculated, in a supercell of 48 atoms whose images lie 11.3 Å apart. There, at one mean-value k-point, away from Γ, VASP relaxed eight defect structures with PBEsol, and then, with r²SCAN+rVV10, the best at each charge that the defect held. A relaxation stops, often at its first step in the second functional, once it is predicted to gain under 4 meV more in the first or 8 meV in the second, and that gain is counted. One that runs out of steps may have up to 50 meV left. The size correction (after Kumagai and Oba) uses a static permittivity of 16.1 to 16.5 by axis.", "Only the nearest neighbours are listed, so longer bonds may be left out.", "A shallow level's depth isn't the hybrid's own, since the model takes its mass and permittivity from the study in r²SCAN.", "The remaining notes are on the crystal's structure and ground state.", "The ground state's two gaps alone don't show whether spin–orbit coupling has inverted the bands.", "Without spin–orbit coupling, a narrow gap in r²SCAN+rVV10 of a compound of Sb, Te, Hg or Tl can be too wide as well as too narrow.", "With spin–orbit coupling a gap in r²SCAN+rVV10 is usually too narrow, unless the bands are inverted, so it needn't be nearer the real one than the gap without."], "caution": "Some of these results are doubtful; see the notes after them.", "structure": {"cell": {"a": 6.022, "c": 12.047}, "sites": [["Ga", "8i", 0.228, 0.228, 0.1223], ["Ge", "2a", 0, 0, 0], ["Sb", "4d", 0, 0.5, 0.25], ["Te", "2b", 0, 0, 0.5]], "relaxed_in": "r²SCAN+rVV10", "starting_structure": "a calculated one, made by putting other elements into a structure from the Materials Project or the Crystallography Open Database and relaxing it with the learned potential PET-OMat"}, "values": {"host_band_gap_eV": 0.92, "stable_charges": [1, 0], "transition_levels": [{"charges": "+1/0", "above_valence_band_eV": 0.92, "below_conduction_band_eV": 0.0, "kind": "shallow donor"}]}, "ground_state": {"method": "r²SCAN+rVV10", "program": "our DFT code", "energy_above_hull_meV_per_atom": 5, "magnetic_order": "none"}, "notes_on_the_results": {"notes": ["VASP then ran DD-RSH-CAM on two of the defect's structures and on the perfect cell, with the atoms held. Those are the states that were stable in r²SCAN or might become so, and the hybrid hasn't tested any other charge. The valence-band top is the perfect cell's highest level, moved by r²SCAN's step from its k-point to the true top, and the gap of 0.9 eV is DD-RSH-CAM's by our DFT code. These values leave out spin–orbit coupling, which narrows the ground state's gap by 0.19 eV. DD-RSH-CAM's share of exact exchange falls from 100% at short range to 7% at long range, which is the inverse of the crystal's electronic permittivity, and is half way between at 0.4 Å.", "As the Fermi level rises through the gap, the defect's charge goes from +1 to 0. (+1/0) is shallow: no deeper state of its electron was found, and a hydrogen-like model with a calculated band mass of 0.15 free-electron masses binds it by under 0.01 eV. No negative state was found to be stable in the gap.", "Counting from the valence-band top, the study from r²SCAN+rVV10's energies, in HSE06's gap of 0.9 eV, has (+1/0) shallow, under 0.01 eV from the conduction-band bottom by a hydrogen-like model.", "At a charge of +1, it has 4 Ga at 2.63 Å, where Ge had 4 Ga at 2.44 Å.", "In DD-RSH-CAM some of the charge is in a band at a charge of 0, so that state is left out.", "At a charge of −1 the extra electrons spread widely from each of the search's usual starting structures that settled in PBEsol, whose conduction band lies too low. So three distorted starting structures were relaxed again at a k-point where that band lies 0.45 eV higher. The lowest structure that kept those electrons localised gave no such state back at the usual k-point, with its atoms held. A DX centre isn't ruled out.", "These further numbers aren't settled. A state at a charge of 0 isn't counted, since some of the charge is in a band. If it is counted, then by DD-RSH-CAM's own states, at +1 and 0, (+1/0) lies 0.31 eV inside the conduction band. The energy of so spread an electron depends on the cell. At its one k-point, the perfect crystal's lowest empty level lies 0.57 eV above the conduction-band bottom, and the electron gains up to 0.12 eV by exchange with itself."]}, "run_times": {"this_property": ["Our DFT code, r²SCAN DFPT permittivity and Born charges with their ground state (8 atoms, 200 k-points, further k-points of its own for the field's response): 1.9 min on 4 vCPUs (AMD EPYC 9R05).", "Our DFT code, RPA@r²SCAN dielectric matrix at one q-point with its ground state (8 atoms, 4 k-points, 911 empty bands, 150 eV screening cutoff): 13 s on 16 vCPUs (AMD EPYC).", "Our DFT code, DD-RSH-CAM single point (8 atoms, 75 k-points): 29 s on 16 vCPUs (AMD EPYC).", "Our DFT code, DD-RSH-CAM's screened stand-in single point with band energies (8 atoms, 75 k-points, bands at 2 k-points): 46 s on 16 vCPUs (AMD EPYC).", "Our DFT code, r²SCAN single point, 2 runs (8 atoms): 8 s (75 k-points) and 9 s (200 k-points) on 4 vCPUs (Intel Xeon).", "Our DFT code, r²SCAN single point with band energies, 3 runs (8 atoms, 5×5×5 k-mesh): from 9 s (bands at 4 k-points) to 20 s (bands at 70 k-points) on 4 vCPUs (Intel Xeon), summing to 39 s.", "Our DFT code, HSE06 single point with band energies (8 atoms, 75 k-points, bands at 1 k-point): 53 s on 16 vCPUs (AMD EPYC).", "Our DFT code, r²SCAN DFPT Γ-point phonons, permittivity and Born charges with their ground state (8 atoms, 200 k-points, further k-points of its own for the field's response): 2.4 min on 16 vCPUs (Intel Xeon).", "pydefect, finite-size charge corrections, 9 runs: 2 to 3 s each on 4 vCPUs, summing to 20 s.", "Its runs, timed or not, include those on the perfect crystal, and the semilocal search for the defect's structures."]}}